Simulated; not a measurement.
{"formula": "Ga4SnO7", "space_group": "Pmn2_1", "property": "point defect", "of": {"defect": "Nd on Sn's site"}, "method": {"name": "HSE06 supercell at one k-point, with the atoms held where r²SCAN left them after a search in PBEsol, and corrected for its size, with the 4f electrons of Nd held in the core, as many as Nd³⁺ has", "program": "VASP 6.6.1, with our DFT code for the band gap and the permittivities, and pydefect 0.10.1 for the correction", "known_error": "This sort of defect wasn't checked systematically, but donors' levels deeper than 0.1 eV were 0.3 eV from measured ones on average, and anion vacancies' 0.5 eV; any level at which the 4f shell of Nd gains or loses an electron is missing, and so is any charge that needs one."}, "notes": ["Charges from +1 to −1 were calculated, in a supercell of 96 atoms whose images lie 10.7 Å apart. There, at one mean-value k-point, away from Γ, VASP relaxed eight defect structures with PBEsol, and then, with r²SCAN, the best at each charge that the defect held. A relaxation stops, often at its first step in the second functional, once it is predicted to gain under 4 meV more in the first or 8 meV in the second, and that gain is counted. One that runs out of steps may have up to 50 meV left. The size correction (after Kumagai and Oba) uses a static permittivity of 6.7 to 10.3 by axis.", "Only the nearest neighbours are listed, so longer bonds may be left out.", "The remaining notes are on the crystal's structure and ground state.", "The gap in r²SCAN is typically 20 to 30% too narrow, by our tests."], "caution": "Some of these results are doubtful; see the notes after them.", "structure": {"cell": {"a": 12.953, "b": 5.329, "c": 5.065}, "sites": [["Ga", "4b", 0.1195, 0.1704, 0], ["Ga", "4b", 0.2441, 0.681, 0.0185], ["Sn", "2a", 0, 0.6689, 0.3467], ["O", "2a", 0, 0.329, 0.1061], ["O", "4b", 0.1188, 0.8344, 0.0965], ["O", "4b", 0.1425, 0.1784, 0.651], ["O", "4b", 0.2253, 0.3591, 0.1608]], "relaxed_in": "r²SCAN", "starting_structure": "a calculated one from the Alexandria database"}, "values": {"host_band_gap_eV": 3.9, "stable_charges": [1, 0], "further_charges_may_be_stable": true, "transition_levels": [{"charges": "+1/0", "above_valence_band_eV": null, "below_conduction_band_eV": null}]}, "ground_state": {"method": "r²SCAN", "program": "our DFT code", "energy_above_hull_meV_per_atom": 95, "magnetic_order": "none"}, "notes_on_the_results": {"notes": ["VASP then ran HSE06 on two of the defect's structures and on the perfect cell, with the atoms held. Those are the states that were stable in r²SCAN or might become so, and the hybrid hasn't tested any other charge. The valence-band top is the perfect cell's highest level, moved by r²SCAN's step from its k-point to the true top, and the gap of 3.9 eV is HSE06's by our DFT code. These values leave out spin–orbit coupling, which hardly changes the ground state's gap.", "As the Fermi level rises through the gap, the defect's charge goes from +1 to 0. (+1/0) isn't settled: at a charge of 0, the study in r²SCAN, with self-interaction taken out, traps its electron, and the hybrid binds it less than that study does, and by under 0.6 eV if at all, on a structure from that study. It isn't known whether the defect can turn negative.", "Counting from the valence-band top, the study from r²SCAN's energies, in the same gap, has (+1/0) at 3.11 eV. That study's energy at a charge of 0 isn't plain r²SCAN's, whose self-interaction tends to spread a carrier. The trapped electron's energy is taken from its orbital, as calculated in the same structure without that carrier. Not all of that study's levels are settled.", "At a charge of +1, it has 5 O at 2.26 to 2.60 Å, where Sn had 3 O at 2.18 Å, and lies 0.4 Å off the site, and 2 O atoms have moved 0.7 Å towards the defect's site.", "With self-interaction taken out, the study in r²SCAN traps an electron 0.79 eV from the conduction-band bottom, at a charge of 0. Methods can differ by half an eV or more on such a carrier, even on one structure.", "The 4f electrons of Nd are held in the core, so any band edge, level or trapping that they would bring is left out. At a charge of −1 the extra electrons spread widely from each of the search's usual starting structures that settled in PBEsol, whose conduction band lies too low. So three distorted starting structures were relaxed again at a k-point where that band lies 0.33 eV higher. None gave a settled structure with those electrons localised in the gap. A DX centre isn't ruled out.", "These further numbers aren't settled. A state at a charge of 0 isn't counted, since a carrier is bound less than in r²SCAN with its self-interaction taken out. If it is counted, then by HSE06's own states, at +1 and 0, (+1/0) lies 0.30 eV below the conduction-band bottom.", "No starting structure put a second electron into the first one's distortion, so a state with two may lie lower than any here, which would deepen its level or add one.", "HSE06 often makes so wide a gap too narrow, by a few tenths of an eV or, in the widest, by over 2 eV, so levels may lie further from one edge or both than is given, and one just inside the true gap may be missed."]}, "run_times": {"this_property": ["Our DFT code, r²SCAN single point (24 atoms, 36 k-points): 19 s on 4 vCPUs (AMD EPYC).", "Our DFT code, HSE06 single point with band energies (24 atoms, 18 k-points, bands at 1 k-point): 94 s on 16 vCPUs (AMD EPYC).", "Our DFT code, r²SCAN single point with band energies (24 atoms, 64 k-points, bands at 4 k-points): 26 s on 4 vCPUs (AMD EPYC).", "Our DFT code, r²SCAN DFPT Γ-point phonons, permittivity and Born charges with their ground state (24 atoms, 36 k-points, further k-points of its own for the field's response): 2.2 min on 16 vCPUs (AMD EPYC).", "pydefect, finite-size charge corrections, 12 runs: 2 to 4 s each on 4 vCPUs, summing to 28 s.", "Its runs, timed or not, include those on the perfect crystal, and the semilocal search for the defect's structures."]}}